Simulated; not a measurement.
{"case": "S in place of Ge or Si at the interface of Si₀.₅Ge₀.₅ on Si(001)", "method": "The results below are calculated by density functional theory, and not measured. Each follows the name of its functional. The learned potential PET-MAD relaxed 226 starting structures. From its lowest, undistorted sites and displacements of the best, r²SCAN in our DFT code (PAW, 500 eV, Gaussian smearing of 0.1 eV) relaxed 39 to 0.02 eV/Å on a shifted 3×3 k-mesh, and gave the listed sites' values on 7×7. The cell keeps the clean superlattice's size. HSE06, also in our DFT code, ran on the whole cell at r²SCAN's structures. Its value is its difference from r²SCAN on 3×3, added to r²SCAN's. Taking that on 2×2 instead moves the energies and shifts that are given by up to 0.01 eV. Band edges are the bulk crystal's in the same functional, placed in the cell by the potential at its atoms. For the lower density, only each region's lowest site, and any undistorted rival of a distorted one, were relaxed again by r²SCAN in a wider cell, with spin where they had it and values on 4×4. The meshes leave a change of under about 0.03 eV between the densities unresolved. A site has spin only where a moment is given. Nothing has spin–orbit coupling.", "check_against_measurements": "Eight partition energies, of B, P and As between Si or Ge and SiGe and of Be and Zn at junctions on GaAs and InP, were compared with values worked out from measured concentrations, after scaling to the measured alloy where that differed. r²SCAN had the preferred side right in all eight and missed them by 0.05 eV (root mean square), and HSE06 by 0.07 eV, against 0.12 eV for guessing no preference. Arsenic was tested only against Ge, and the values on Si are means over two ordered alloys, of which that with 25% Ge gave P no preference. No measurement tested the segregation energies to the interface itself, the shifts, the offsets, any interstitial, any other dopant or host, or any other sort of junction.", "numerical_checks": "In 13 cases at such junctions, r²SCAN single points in VASP came within 0.02 eV of our DFT code's for one segregation energy each and any shift, and a finer k-mesh moved those by up to 0.02 eV. A longer search found no lower site for that energy. In eight more, with Li, Na, Cu, Br, Tl, Pb, Sc and Cd, r²SCAN in VASP came within 0.03 eV.", "limits": "This is one ordered interface at 0 K, with one dopant atom in each cell. It has no steps, dislocations, vacancies, clusters or second phases, which can dominate a real sample, and nothing tests whether so much of the dopant would dissolve.", "interface": "Calculated figures here are r²SCAN's, unless another method is named. The cell is a coherent (001) superlattice of 27 Å of Si and 28 Å of Si₀.₅Ge₀.₅, in the diamond structure, at r²SCAN's lattice constant of Si (a = 5.444 Å). The Si₀.₅Ge₀.₅ is compressed by 1.9% in the plane. The Si₀.₅Ge₀.₅ is an ordered stand-in for the random alloy, in which every atom has two Ge and two Si neighbours. The atoms and the period were relaxed in r²SCAN from the ideal lattice's sites. No intermixed or stepped interface was tried, and there are no dislocations.", "definitions": "The segregation energy is that of the cell with S on the lowest site found at the interface, less that with it on the lowest found in one side's interior, both in place of Ge or Si. It is negative where the dopant prefers the interface, which reaches from about 3.6 Å under the boundary to 2.8 Å over it. The boundary is the height at which Si, below, meets Si₀.₅Ge₀.₅. The energies in sites count from that lowest site at the interface. Every cell is neutral and has one dopant, so in an interior too the dopants form a sheet. Its carriers can pass to the other side, 1 to 2 nm away, so that reference isn't a bulk crystal's at a set Fermi level. The shift is the rise that the dopant gives to the bands of Si₀.₅Ge₀.₅ against those of Si, from the electrostatic potential at each side's deep atoms, followed along its slope to the boundary. Only one of the cell's two interfaces is doped. An offset is the edge of Si₀.₅Ge₀.₅ less that of Si. S was also tried as an interstitial, with DFT only where the potential put that near the lowest. Sites that replace different atoms are compared at the chemical potentials that the crystals Si and SiGe set.", "warnings": ["The alloy is one ordered arrangement. In r²SCAN two such alloys on Si departed from a steady trend with Ge by about 0.1 eV in the conduction offset and 0.06 eV in donors' energies, so smaller values needn't have a random alloy's sign.", "Some of these results are doubtful; see the notes after them."], "dopant_density_in_1e14_per_cm2": 1.69, "segregation_energy_eV": {"from the interior of Si": {"r2SCAN": -0.03, "HSE06": -0.04}, "from the interior of Si₀.₅Ge₀.₅": {"r2SCAN": -0.04, "HSE06": -0.04}}, "band_offset_shift_eV": {"r2SCAN": null, "HSE06": null}, "lowest_site_at_the_interface": {"relaxed_in": "r2SCAN", "place": "the second atomic layer of Si₀.₅Ge₀.₅", "sort": "in place of Ge", "height_over_the_boundary_A": 2.1, "neighbours": "2 Si at 2.36 to 2.37 Å and 2 Ge at 2.60 to 2.64 Å", "replaces_atom": 85}, "partition_energy_eV": {"inside Si₀.₅Ge₀.₅ less inside Si": {"r2SCAN": 0.02, "HSE06": 0.0}}, "band_offsets_eV": {"r2SCAN": {"clean": {"valence": 0.33, "conduction": 0.1}}, "HSE06": {"clean": {"valence": 0.38, "conduction": 0.08}}}, "at_a_lower_density_in_r2SCAN": {"dopant_density_in_1e14_per_cm2": 0.84, "segregation_energy_eV": {"from the interior of Si": -0.02, "from the interior of Si₀.₅Ge₀.₅": -0.05}, "band_offset_shift_eV": null, "neighbours_at_the_interface": "2 Si at 2.37 to 2.38 Å and 2 Ge at 2.59 to 2.63 Å"}, "sites": [{"relaxed_in": "r2SCAN", "place": "the interior of Si", "sort": "in place of Si", "height_over_the_boundary_A": -14.3, "neighbours": "4 Si at 2.47 Å", "replaces_atom": 37, "counts_as_the_interface": false, "energy_eV": {"r2SCAN": 0.03, "HSE06": 0.04}}, {"relaxed_in": "r2SCAN", "place": "the sixth atomic layer of Si", "sort": "in place of Si", "height_over_the_boundary_A": -7.5, "neighbours": "4 Si at 2.46 to 2.48 Å", "replaces_atom": 57, "counts_as_the_interface": false, "energy_eV": {"r2SCAN": 0.03}}, {"relaxed_in": "r2SCAN", "place": "the third atomic layer of Si", "sort": "in place of Si", "height_over_the_boundary_A": -3.4, "neighbours": "4 Si at 2.45 to 2.49 Å", "replaces_atom": 69, "counts_as_the_interface": true, "energy_eV": {"r2SCAN": 0.03}, "band_offset_shift_eV": {"r2SCAN": null}}, {"relaxed_in": "r2SCAN", "place": "the first atomic layer of Si", "sort": "in place of Si", "height_over_the_boundary_A": -0.7, "neighbours": "3 Si at 2.41 to 2.42 Å and 1 Ge at 2.70 Å", "replaces_atom": 77, "counts_as_the_interface": true, "energy_eV": {"r2SCAN": 0.01, "HSE06": 0.02}, "band_offset_shift_eV": {"r2SCAN": null, "HSE06": null}}, {"relaxed_in": "r2SCAN", "place": "the first atomic layer of Si₀.₅Ge₀.₅", "sort": "in place of Ge", "height_over_the_boundary_A": 0.6, "neighbours": "3 Si at 2.40 to 2.45 Å and 1 Ge at 2.67 Å", "replaces_atom": 81, "counts_as_the_interface": true, "energy_eV": {"r2SCAN": 0.03}, "band_offset_shift_eV": {"r2SCAN": null}}, {"relaxed_in": "r2SCAN", "place": "the second atomic layer of Si₀.₅Ge₀.₅", "sort": "in place of Ge", "height_over_the_boundary_A": 2.1, "neighbours": "2 Si at 2.36 to 2.37 Å and 2 Ge at 2.60 to 2.64 Å", "replaces_atom": 85, "counts_as_the_interface": true, "energy_eV": {"r2SCAN": 0.0, "HSE06": 0.0}, "band_offset_shift_eV": {"r2SCAN": null, "HSE06": null}}, {"relaxed_in": "r2SCAN", "place": "the interior of Si₀.₅Ge₀.₅", "sort": "in place of Si", "height_over_the_boundary_A": 13.3, "neighbours": "2 Si at 2.36 to 2.38 Å and 2 Ge at 2.61 to 2.64 Å", "replaces_atom": 119, "counts_as_the_interface": false, "energy_eV": {"r2SCAN": 0.15}}, {"relaxed_in": "r2SCAN", "place": "the interior of Si₀.₅Ge₀.₅", "sort": "in place of Ge", "height_over_the_boundary_A": 13.3, "neighbours": "2 Si at 2.38 Å and 2 Ge at 2.60 Å", "replaces_atom": 117, "counts_as_the_interface": false, "energy_eV": {"r2SCAN": 0.04, "HSE06": 0.04}}], "change_in_an_electrons_potential_energy": {"about": "In r²SCAN, with the dopant on that lowest site: the median over the other atoms in slices of 4 Å, against the deep atoms of Si.", "height_over_the_boundary_A": [-26, -22, -18, -14, -10, -6, -2, 2, 6, 11, 14, 18, 22, 26], "eV": [-0.01, 0.0, 0.01, 0.01, -0.01, -0.04, -0.15, -0.28, -0.21, -0.12, -0.08, -0.06, -0.04, -0.02]}, "why_null": ["For r²SCAN's shift, HSE06's shift, the lower density's shift and a shift in sites: the doped cell has a partly filled band or bent bands, so that the shift depends on where it's read."], "structures": {"about": "Cartesian positions in Å, both relaxed in r²SCAN. The doped one has the lowest site at the interface, and began from PET-MAD's relaxed structure. Atoms count from 1.", "cell": [[7.6995, 0.0, 0.0], [0.0, 7.6995, 0.0], [0.0, 0.0, 55.3415]], "boundary_z": 27.25, "clean": ["Si 0.008 -0.029 0.707", "Si 3.858 3.821 0.707", "Si 3.843 0.025 0.694", "Si -0.007 3.874 0.694", "Si 1.928 0.006 2.065", "Si 5.778 3.856 2.066", "Si 5.772 -0.008 2.053", "Si 1.922 3.841 2.052", "Si 1.918 1.927 3.427", "Si 5.767 5.777 3.427", "Si 1.932 5.771 3.414", "Si 5.782 1.921 3.414", "Si 3.852 1.925 4.776", "Si 0.003 5.775 4.775", "Si 3.846 5.772 4.788", "Si -0.003 1.922 4.788", "Si 0.001 -0.004 6.144", "Si 3.850 3.846 6.144", "Si 3.849 0.001 6.142", "Si -0.001 3.851 6.142", "Si 1.925 0.000 7.505", "Si 5.775 3.850 7.505", "Si 5.774 -0.003 7.503", "Si 1.924 3.847 7.503", "Si 1.923 1.924 8.866", "Si 5.773 5.774 8.866", "Si 1.926 5.773 8.864", "Si 5.775 1.923 8.864", "Si 3.850 1.924 10.226", "Si 0.000 5.773 10.226", "Si 3.849 5.773 10.227", "Si -0.001 1.924 10.227", "Si -0.001 -0.002 11.588", "Si 3.850 3.848 11.588", "Si 3.849 -0.001 11.588", "Si 0.000 3.849 11.588", "Si 1.924 -0.001 12.949", "Si 5.774 3.849 12.949", "Si 5.774 -0.001 12.949", "Si 1.925 3.848 12.949", "Si 1.925 1.923 14.311", "Si 5.774 5.773 14.311", "Si 1.924 5.774 14.310", "Si 5.774 1.924 14.310", "Si 3.849 1.923 15.672", "Si 0.000 5.773 15.672", "Si 3.849 5.774 15.672", "Si 0.000 1.924 15.672", "Si -0.001 -0.001 17.032", "Si 3.849 3.849 17.032", "Si 3.850 -0.002 17.034", "Si 0.000 3.848 17.034", "Si 1.923 -0.001 18.394", "Si 5.773 3.849 18.393", "Si 5.775 0.000 18.395", "Si 1.925 3.849 18.395", "Si 1.925 1.923 19.755", "Si 5.775 5.773 19.755", "Si 1.924 5.775 19.757", "Si 5.774 1.925 19.757", "Si 3.849 1.922 21.118", "Si -0.001 5.772 21.118", "Si 3.851 5.778 21.116", "Si 0.001 1.928 21.116", "Si -0.003 0.002 22.472", "Si 3.847 3.852 22.472", "Si 3.852 -0.001 22.485", "Si 0.003 3.849 22.485", "Si 1.917 -0.001 23.833", "Si 5.768 3.848 23.833", "Si 5.782 0.004 23.846", "Si 1.932 3.854 23.846", "Si 1.929 1.919 25.195", "Si 5.779 5.769 25.195", "Si 1.922 5.784 25.208", "Si 5.772 1.934 25.208", "Si 3.844 1.901 26.567", "Si -0.007 5.751 26.567", "Si 3.858 5.804 26.553", "Si 0.008 1.955 26.553", "Ge -0.032 0.011 27.934", "Ge 3.818 3.860 27.934", "Si 3.875 -0.005 27.949", "Si 0.025 3.845 27.950", "Ge 1.940 -0.030 29.343", "Ge 5.789 3.819 29.343", "Si 5.756 0.026 29.358", "Si 1.906 3.877 29.358", "Ge 1.954 1.942 30.748", "Ge 5.804 5.792 30.748", "Si 1.897 5.758 30.763", "Si 5.746 1.907 30.763", "Si 3.866 1.905 32.169", "Si 0.016 5.754 32.169", "Ge 3.832 5.799 32.154", "Ge -0.018 1.949 32.154", "Ge -0.024 -0.017 33.567", "Ge 3.826 3.833 33.566", "Si 3.870 0.018 33.569", "Si 0.020 3.867 33.569", "Ge 1.945 -0.023 34.973", "Ge 5.794 3.827 34.972", "Si 5.754 0.022 34.976", "Si 1.905 3.871 34.975", "Ge 1.948 1.946 36.379", "Ge 5.797 5.796 36.379", "Si 1.903 5.756 36.381", "Si 5.753 1.907 36.381", "Si 3.869 1.906 37.788", "Si 0.018 5.756 37.787", "Ge 3.828 5.797 37.785", "Ge -0.021 1.948 37.785", "Ge -0.023 -0.020 39.192", "Ge 3.827 3.830 39.192", "Si 3.869 0.020 39.192", "Si 0.019 3.870 39.192", "Ge 1.945 -0.021 40.598", "Ge 5.796 3.829 40.598", "Si 5.754 0.021 40.598", "Si 1.904 3.871 40.598", "Ge 1.945 1.948 42.004", "Ge 5.796 5.797 42.004", "Si 1.904 5.756 42.004", "Si 5.754 1.906 42.004", "Si 3.869 1.907 43.410", "Si 0.019 5.756 43.410", "Ge 3.827 5.797 43.410", "Ge -0.023 1.947 43.411", "Ge -0.022 -0.021 44.818", "Ge 3.828 3.829 44.817", "Si 3.868 0.021 44.815", "Si 0.018 3.871 44.815", "Ge 1.948 -0.020 46.224", "Ge 5.796 3.830 46.224", "Si 5.752 0.021 46.221", "Si 1.903 3.870 46.221", "Ge 1.945 1.949 47.629", "Ge 5.793 5.799 47.630", "Si 1.904 5.755 47.627", "Si 5.754 1.905 47.627", "Si 3.870 1.909 49.033", "Si 0.019 5.759 49.032", "Ge 3.825 5.792 49.036", "Ge -0.024 1.943 49.036", "Ge -0.018 -0.023 50.448", "Ge 3.832 3.826 50.448", "Si 3.865 0.022 50.433", "Si 0.016 3.872 50.433", "Ge 1.954 -0.016 51.854", "Ge 5.804 3.833 51.854", "Si 5.746 0.018 51.839", "Si 1.897 3.869 51.839", "Ge 1.939 1.957 53.259", "Ge 5.790 5.806 53.259", "Si 1.906 5.749 53.245", "Si 5.756 1.899 53.244", "Si 3.875 1.930 54.652", "Si 0.025 5.780 54.653", "Ge 3.818 5.765 54.668", "Ge -0.032 1.915 54.668"], "doped": ["Si -0.005 0.012 0.700", "Si 3.845 3.862 0.700", "Si 3.830 0.066 0.686", "Si -0.019 3.915 0.686", "Si 1.915 0.046 2.057", "Si 5.765 3.896 2.057", "Si 5.759 0.031 2.044", "Si 1.909 3.881 2.044", "Si 1.902 1.966 3.419", "Si 5.752 5.816 3.419", "Si 1.917 5.810 3.406", "Si 5.767 1.960 3.406", "Si 3.837 1.963 4.767", "Si -0.013 5.813 4.767", "Si 3.831 5.810 4.780", "Si -0.019 1.961 4.779", "Si -0.017 0.034 6.135", "Si 3.833 3.883 6.135", "Si 3.831 0.039 6.133", "Si -0.019 3.889 6.133", "Si 1.907 0.037 7.495", "Si 5.757 3.887 7.496", "Si 5.756 0.035 7.494", "Si 1.906 3.884 7.494", "Si 1.904 1.960 8.856", "Si 5.753 5.810 8.857", "Si 1.906 5.810 8.854", "Si 5.756 1.960 8.855", "Si 3.829 1.959 10.215", "Si -0.020 5.809 10.216", "Si 3.828 5.809 10.217", "Si -0.021 1.959 10.217", "Si -0.022 0.033 11.577", "Si 3.827 3.883 11.577", "Si 3.827 0.034 11.577", "Si -0.022 3.884 11.577", "Si 1.902 0.032 12.939", "Si 5.751 3.882 12.937", "Si 5.752 0.032 12.938", "Si 1.902 3.882 12.938", "Si 1.901 1.956 14.300", "Si 5.750 5.806 14.298", "Si 1.901 5.806 14.299", "Si 5.750 1.957 14.298", "Si 3.826 1.954 15.660", "Si -0.026 5.803 15.658", "Si 3.826 5.804 15.660", "Si -0.025 1.955 15.659", "Si -0.029 0.028 17.017", "Si 3.824 3.879 17.020", "Si 3.825 0.028 17.022", "Si -0.026 3.878 17.021", "Si 1.895 0.025 18.376", "Si 5.748 3.876 18.382", "Si 5.750 0.027 18.384", "Si 1.899 3.877 18.381", "Si 1.896 1.948 19.737", "Si 5.749 5.799 19.745", "Si 1.896 5.803 19.741", "Si 5.748 1.953 19.745", "Si 3.817 1.946 21.100", "Si -0.026 5.796 21.108", "Si 3.820 5.804 21.100", "Si -0.024 1.954 21.103", "Si -0.028 0.027 22.459", "Si 3.810 3.875 22.449", "Si 3.826 0.026 22.468", "Si -0.025 3.872 22.475", "Si 1.894 0.024 23.820", "Si 5.728 3.868 23.805", "Si 5.755 0.030 23.829", "Si 1.906 3.878 23.837", "Si 1.907 1.941 25.187", "Si 5.745 5.793 25.168", "Si 1.901 5.811 25.196", "Si 5.738 1.953 25.194", "Si 3.817 1.911 26.568", "Si -0.039 5.759 26.531", "Si 3.835 5.831 26.542", "Si -0.021 1.989 26.530", "Ge -0.186 0.026 27.843", "Ge 3.815 3.882 27.904", "Si 3.916 0.007 27.941", "Si -0.001 3.873 27.925", "S 1.993 -0.047 29.334", "Ge 5.777 3.859 29.329", "Si 5.732 0.061 29.393", "Si 1.897 3.929 29.297", "Ge 1.961 2.102 30.800", "Ge 5.811 5.819 30.750", "Si 1.924 5.753 30.740", "Si 5.743 1.960 30.760", "Si 3.880 1.961 32.176", "Si 0.040 5.806 32.134", "Ge 3.838 5.846 32.142", "Ge -0.030 1.996 32.150", "Ge -0.018 0.023 33.550", "Ge 3.835 3.890 33.570", "Si 3.868 0.065 33.558", "Si 0.035 3.925 33.550", "Ge 1.946 0.025 34.964", "Ge 5.812 3.891 34.974", "Si 5.757 0.070 34.959", "Si 1.908 3.919 34.966", "Ge 1.948 1.994 36.369", "Ge 5.801 5.857 36.378", "Si 1.904 5.804 36.372", "Si 5.759 1.957 36.364", "Si 3.874 1.954 37.771", "Si 0.023 5.809 37.782", "Ge 3.828 5.848 37.777", "Ge -0.021 1.994 37.775", "Ge -0.018 0.030 39.188", "Ge 3.829 3.876 39.180", "Si 3.870 0.071 39.183", "Si 0.019 3.918 39.181", "Ge 1.949 0.030 40.593", "Ge 5.796 3.876 40.588", "Si 5.754 0.068 40.589", "Si 1.905 3.918 40.586", "Ge 1.945 1.998 41.998", "Ge 5.794 5.844 41.995", "Si 1.904 5.802 41.994", "Si 5.753 1.953 41.995", "Si 3.869 1.954 43.402", "Si 0.018 5.802 43.400", "Ge 3.826 5.842 43.402", "Ge -0.025 1.994 43.402", "Ge -0.025 0.025 44.808", "Ge 3.826 3.875 44.811", "Si 3.865 0.067 44.806", "Si 0.015 3.918 44.806", "Ge 1.944 0.025 46.215", "Ge 5.794 3.876 46.216", "Si 5.749 0.065 46.212", "Si 1.899 3.915 46.213", "Ge 1.939 1.994 47.621", "Ge 5.789 5.844 47.622", "Si 1.899 5.799 47.619", "Si 5.749 1.949 47.619", "Si 3.864 1.953 49.024", "Si 0.014 5.803 49.025", "Ge 3.819 5.837 49.028", "Ge -0.030 1.986 49.028", "Ge -0.026 0.020 50.441", "Ge 3.824 3.870 50.440", "Si 3.858 0.065 50.425", "Si 0.008 3.915 50.425", "Ge 1.946 0.026 51.846", "Ge 5.796 3.876 51.846", "Si 5.738 0.061 51.831", "Si 1.888 3.910 51.831", "Ge 1.930 1.999 53.251", "Ge 5.780 5.848 53.251", "Si 1.896 5.791 53.237", "Si 5.746 1.941 53.237", "Si 3.865 1.972 54.645", "Si 0.015 5.821 54.645", "Ge 3.807 5.806 54.660", "Ge -0.042 1.956 54.660"]}, "notes_on_the_results": {"warnings": ["A form of the main sites' sort that r²SCAN puts up to 0.4 eV lower was set aside, in which an atom beside S bonds to one beside its copy in the next cell. Where such forms were tried in a wider cell of bulk-like Si, they didn't survive."]}, "run_times": ["r²SCAN relaxation in our DFT code, 44 runs (160 to 320 atoms): 76 to 390 s each on 16 vCPUs (AMD EPYC).", "search of the dopant's sites with the learned potential PET-MAD (160 atoms): 343 s on 16 vCPUs (Intel Xeon).", "r²SCAN single point in our DFT code, 29 runs (2 to 160 atoms): 4 to 343 s each on 16 vCPUs (AMD EPYC).", "HSE06 single point in our DFT code, 5 runs (160 atoms): 144 to 219 s each on 32 vCPUs (AMD EPYC).", "HSE06 single point in our DFT code, 7 runs (2 to 160 atoms): 7 to 177 s each on 16 vCPUs (AMD EPYC).", "r²SCAN single point in our DFT code, 4 runs (320 atoms): 284 to 405 s each on 32 vCPUs (AMD EPYC).", "r²SCAN band edges of a bulk crystal in our DFT code, 4 runs (2 to 8 atoms): 4 to 14 s each on 16 vCPUs (AMD EPYC).", "HSE06 band edges of a bulk crystal in our DFT code, 2 runs (2 to 8 atoms): 6 to 22 s each on 16 vCPUs (AMD EPYC)."]}